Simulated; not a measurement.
{"material": "amorphous Si₀.₉Ge₀.₁O₂ on InGaAs₂", "family": "amorphous insulators on silicon, germanium and other cubic channels", "design": {"channel": "InGaAs2", "host": "Si", "guest": "Ge", "share": 0.1, "nitrogen": 0}, "what": "one periodic stack of amorphous Si₀.₉Ge₀.₁O₂ and InGaAs₂(001), with two interfaces", "formula": "Ga24In24As40Ge5O118Si48", "method": "A stack is periodic, with two abrupt interfaces on InGaAs₂(001), and has no native oxide, interlayer, hydrogen or fixed charge. Both of the channel's faces end in Ga and In. The insulator has just enough extra anions to take the electrons of the faces' cut bonds. The channel is an unstrained, ordered cell of eight atoms, and not a random alloy. The insulator was melted and quenched between the faces by the learned potential PET-MAD, with every mass set to 25 u, under restraints that keep the channel whole, its back bonds free of anions, the anions apart and the film unpolarised. Then r²SCAN relaxed it for up to about eight steps at one k-point, with the channel's inner planes held, and lined up the two sides by the potentials at their atoms. The insulator's edges are medians over 6 cells of the glass alone, which PET-MAD quenched and r²SCAN relaxed. They are from PBE0 with 1/ε∞ of exact exchange, in one snapshot of PET-MAD's zero-point and 300 K vibrations. The channel's edges are HSE06's at r²SCAN's lattice, with the valence edge raised as spin–orbit coupling raises r²SCAN's. The code is our DFT code, but for the channel's lattice and spin–orbit shift and the glass's ε∞, which are VASP's.", "check_against_measurements": {"summary": "This method failed its check, against internal photoemission from one group on 12 channels and photoemission from seven groups on silicon. Between channels, a change in the insulator's conduction edge over the channel's valence edge was 0.68 eV off (root mean square), where 0.5 was allowed and predicting no change gives 0.70. A change of insulator was 0.69 eV off for electrons, against 0.64, and 0.87 for holes, against 0.92. Without silica, both were about twice as far off as predicting no change. Against internal photoemission, the conduction edges of insulators other than silica lay 0.5 eV too low on silicon, on average, and 0.5 eV too high on germanium. Barriers for holes were 0.7 eV too high on average, and Al₂O₃'s and HfO₂'s on silicon 0.9 to 2.3 eV too high. Nine of the alloy channels weren't compared, SiGe among them. The channel's gap, which the barrier for electrons subtracts, is unchecked, as are the density, the permittivity and the bonds.", "properties": {}}, "caveats": ["The potential feels no long-range field, and it sets where the ions near the interface end up, and so the interface's dipole. Melting eight pairs again in r²SCAN moved their mean barriers by up to 0.7 eV, and the standard errors leave that out.", "A stack has a gap if r²SCAN gives it over 0.3 eV at its one k-point. The others are averaged in, and the mean is unsound if they are the majority.", "By our own rule, a cell is partly crystallised if its cations' strongest Bragg peak is over half a perfect crystal's. Glassy ones have 0.15 to 0.4 of it, and some lie between.", "The hybrid's gaps of these glasses can miss those of real films by about 2 eV either way. Silica's is 9.9 eV against a measured 8.9 (Afanas'ev and Stesmans, 2000)."], "this_stack": {"electron_barrier_ev": 4.524, "hole_barrier_ev": 4.198, "r2scan_gap_at_one_k_point_ev": 1.026}, "mean_of_all_stacks": {"electron_barrier_ev": 4.297, "hole_barrier_ev": 4.426, "percent_with_a_gap": 50.0}, "partly_crystallised": false, "strongest_bragg_peak_of_the_cations": 0.254, "mean_atom_of_the_channel_faces": {"bonds_to_insulator_anions": 2.312, "bonds_to_insulator_cations": 0.062, "bonds_along_the_face": 0.0, "share_with_under_four_bonds": 0.062}, "largest_force_left_ev_angstrom": 0.085, "quench_ps": 13.8, "structure_from_learned_potential": {"lattice_angstrom": [[11.782, 0.0, 0.0], [0.0, 11.782, 0.0], [0.0, 0.0, 33.435]], "sites_fractional": [["Ga", 0.0273, 0.0672, 0.4279], ["In", 0.2953, 0.2022, 0.4528], ["Ga", 0.9932, 0.4672, 0.4273], ["In", 0.2591, 0.7995, 0.4423], ["Ga", 0.5002, 0.9809, 0.4496], ["In", 0.7688, 0.2712, 0.4523], ["Ga", 0.513, 0.5374, 0.4396], ["In", 0.765, 0.7832, 0.4351], ["As", 0.1153, 0.3349, 0.3922], ["As", 0.4054, 0.1116, 0.3954], ["As", 0.1125, 0.8926, 0.3939], ["As", 0.3724, 0.639, 0.3991], ["As", 0.6209, 0.3836, 0.404], ["As", 0.8678, 0.1447, 0.3938], ["As", 0.6044, 0.8693, 0.394], ["As", 0.8956, 0.6315, 0.3986], ["Ga", 0.9862, 0.2415, 0.3465], ["In", 0.2568, 0.0054, 0.3509], ["Ga", 0.0074, 0.7558, 0.3513], ["In", 0.2537, 0.4983, 0.3541], ["Ga", 0.5074, 0.2526, 0.354], ["In", 0.7435, 0.9963, 0.3531], ["Ga", 0.4942, 0.7469, 0.3511], ["In", 0.7522, 0.5026, 0.3542], ["As", 0.1151, 0.125, 0.3083], ["As", 0.385, 0.375, 0.3083], ["As", 0.1151, 0.625, 0.3083], ["As", 0.385, 0.875, 0.3083], ["As", 0.6151, 0.125, 0.3083], ["As", 0.885, 0.375, 0.3083], ["As", 0.6151, 0.625, 0.3083], ["As", 0.885, 0.875, 0.3083], ["Ga", 0.0, 0.0, 0.2643], ["In", 0.25, 0.25, 0.2643], ["Ga", 0.0, 0.5, 0.2643], ["In", 0.25, 0.75, 0.2643], ["Ga", 0.5, 0.0, 0.2643], ["In", 0.75, 0.25, 0.2643], ["Ga", 0.5, 0.5, 0.2643], ["In", 0.75, 0.75, 0.2643], ["As", 0.1151, 0.375, 0.2202], ["As", 0.385, 0.125, 0.2202], ["As", 0.1151, 0.875, 0.2202], ["As", 0.385, 0.625, 0.2202], ["As", 0.6151, 0.375, 0.2202], ["As", 0.885, 0.125, 0.2202], ["As", 0.6151, 0.875, 0.2202], ["As", 0.885, 0.625, 0.2202], ["Ga", 0.0, 0.25, 0.1762], ["In", 0.25, 0.0, 0.1762], ["Ga", 0.0, 0.75, 0.1762], ["In", 0.25, 0.5, 0.1762], ["Ga", 0.5, 0.25, 0.1762], ["In", 0.75, 0.0, 0.1762], ["Ga", 0.5, 0.75, 0.1762], ["In", 0.75, 0.5, 0.1762], ["As", 0.1151, 0.125, 0.1321], ["As", 0.385, 0.375, 0.1321], ["As", 0.1151, 0.625, 0.1321], ["As", 0.385, 0.875, 0.1321], ["As", 0.6151, 0.125, 0.1321], ["As", 0.885, 0.375, 0.1321], ["As", 0.6151, 0.625, 0.1321], ["As", 0.885, 0.875, 0.1321], ["Ga", 0.004, 0.9996, 0.0915], ["In", 0.2412, 0.2623, 0.0869], ["Ga", 0.994, 0.5079, 0.09], ["In", 0.2506, 0.7526, 0.0873], ["Ga", 0.4973, 0.0037, 0.0881], ["In", 0.742, 0.2558, 0.0866], ["Ga", 0.5036, 0.4963, 0.0876], ["In", 0.7492, 0.7512, 0.089], ["As", 0.0944, 0.3846, 0.0423], ["As", 0.3742, 0.1285, 0.0463], ["As", 0.1286, 0.8979, 0.0453], ["As", 0.3728, 0.6148, 0.0428], ["As", 0.6009, 0.3717, 0.0422], ["As", 0.8883, 0.1198, 0.0521], ["As", 0.6211, 0.8811, 0.0458], ["As", 0.885, 0.6307, 0.0452], ["Ga", 0.9706, 0.2508, 0.0014], ["In", 0.2266, 0.0469, 0.9929], ["Ga", 0.0082, 0.7709, 0.01], ["In", 0.1966, 0.5387, 0.9984], ["Ga", 0.4805, 0.1783, 0.9867], ["In", 0.7844, 0.9804, 0.0039], ["Ga", 0.5017, 0.7449, 0.0097], ["In", 0.7622, 0.4725, 0.0048], ["Si", 0.2339, 0.6425, 0.5489], ["O", 0.8689, 0.8812, 0.8935], ["Si", 0.3838, 0.3822, 0.7055], ["O", 0.1128, 0.9055, 0.8785], ["O", 0.5713, 0.5367, 0.863], ["O", 0.7027, 0.4198, 0.5919], ["O", 0.2656, 0.3642, 0.4686], ["Si", 0.7418, 0.1951, 0.9626], ["Si", 0.9193, 0.4217, 0.5186], ["O", 0.5489, 0.7546, 0.5261], ["O", 0.7249, 0.9303, 0.7438], ["O", 0.4073, 0.0578, 0.9594], ["O", 0.7118, 0.5817, 0.9181], ["Si", 0.975, 0.1486, 0.6601], ["O", 0.9499, 0.507, 0.799], ["O", 0.9862, 0.5308, 0.7202], ["Si", 0.6179, 0.2491, 0.6944], ["O", 0.7912, 0.9475, 0.5317], ["O", 0.531, 0.7071, 0.9253], ["O", 0.7283, 0.0412, 0.8723], ["O", 0.4265, 0.2994, 0.9599], ["Si", 0.8299, 0.9598, 0.856], ["O", 0.2362, 0.0347, 0.6105], ["O", 0.4663, 0.6909, 0.6449], ["O", 0.1055, 0.5279, 0.939], ["O", 0.1387, 0.5835, 0.6645], ["Si", 0.5533, 0.1837, 0.8065], ["O", 0.4361, 0.9416, 0.5448], ["O", 0.9723, 0.8465, 0.5021], ["Si", 0.6085, 0.3896, 0.626], ["O", 0.4405, 0.3979, 0.8275], ["O", 0.0052, 0.5862, 0.6015], ["O", 0.632, 0.1533, 0.9881], ["O", 0.0558, 0.8593, 0.8049], ["O", 0.3816, 0.9078, 0.6508], ["Si", 0.9854, 0.6484, 0.5593], ["O", 0.4894, 0.3584, 0.6031], ["O", 0.3856, 0.4155, 0.7525], ["Si", 0.1776, 0.0751, 0.5696], ["O", 0.9596, 0.2179, 0.618], ["O", 0.0616, 0.0469, 0.4793], ["Si", 0.5405, 0.7974, 0.8877], ["O", 0.245, 0.7627, 0.8198], ["Si", 0.2125, 0.1922, 0.7026], ["O", 0.8763, 0.1961, 0.688], ["O", 0.1354, 0.2042, 0.5745], ["O", 0.8035, 0.1437, 0.7574], ["Ge", 0.05, 0.6524, 0.699], ["O", 0.3793, 0.2227, 0.8846], ["O", 0.4225, 0.0961, 0.4837], ["O", 0.7836, 0.8863, 0.8187], ["O", 0.4255, 0.1429, 0.8138], ["O", 0.0195, 0.9265, 0.7291], ["Si", 0.7498, 0.0107, 0.489], ["O", 0.2443, 0.5438, 0.515], ["O", 0.6231, 0.6376, 0.4602], ["Si", 0.6423, 0.6724, 0.5067], ["Si", 0.4696, 0.3055, 0.5591], ["O", 0.9402, 0.5557, 0.5261], ["O", 0.3559, 0.3588, 0.54], ["O", 0.5444, 0.644, 0.7149], ["O", 0.9196, 0.8676, 0.976], ["Si", 0.652, 0.6751, 0.9467], ["O", 0.491, 0.2991, 0.6978], ["O", 0.6557, 0.7468, 0.867], ["O", 0.1268, 0.705, 0.9772], ["O", 0.1073, 0.6967, 0.5442], ["Si", 0.8725, 0.81, 0.9339], ["O", 0.1841, 0.0735, 0.9289], ["O", 0.8158, 0.2886, 0.9889], ["O", 0.1085, 0.3974, 0.6153], ["O", 0.8175, 0.9464, 0.4527], ["O", 0.6492, 0.2741, 0.6477], ["O", 0.445, 0.4967, 0.4857], ["O", 0.3123, 0.9075, 0.9145], ["Si", 0.0158, 0.8217, 0.7617], ["O", 0.9613, 0.4737, 0.8776], ["Si", 0.5568, 0.6521, 0.7632], ["O", 0.743, 0.78, 0.9476], ["O", 0.6297, 0.116, 0.7081], ["O", 0.7647, 0.7441, 0.5007], ["Si", 0.4055, 0.0711, 0.5315], ["Si", 0.3703, 0.7151, 0.8258], ["O", 0.917, 0.3396, 0.7486], ["O", 0.8182, 0.0834, 0.9557], ["Si", 0.8317, 0.2525, 0.729], ["O", 0.6187, 0.64, 0.9914], ["O", 0.8572, 0.2444, 0.8563], ["O", 0.6654, 0.7314, 0.7743], ["O", 0.9341, 0.0403, 0.8431], ["O", 0.4207, 0.8434, 0.9788], ["O", 0.0882, 0.9818, 0.5525], ["O", 0.784, 0.3907, 0.5177], ["Si", 0.0809, 0.9335, 0.5062], ["O", 0.9886, 0.7713, 0.6728], ["O", 0.7932, 0.5856, 0.8443], ["O", 0.0586, 0.1856, 0.8859], ["O", 0.0909, 0.166, 0.9797], ["Si", 0.3292, 0.4407, 0.5015], ["O", 0.2889, 0.0875, 0.6861], ["Si", 0.124, 0.5349, 0.6197], ["Si", 0.1457, 0.2644, 0.7871], ["Ge", 0.5155, 0.8378, 0.6476], ["O", 0.1675, 0.7026, 0.8937], ["O", 0.4141, 0.8509, 0.4729], ["Ge", 0.9746, 0.4487, 0.9286], ["O", 0.7748, 0.1448, 0.4921], ["O", 0.6166, 0.9826, 0.4847], ["O", 0.4667, 0.1675, 0.5587], ["O", 0.097, 0.7205, 0.7425], ["O", 0.5773, 0.3473, 0.5319], ["O", 0.443, 0.7984, 0.8547], ["Si", 0.4918, 0.4096, 0.7831], ["Si", 0.4407, 0.4924, 0.8623], ["O", 0.5582, 0.291, 0.7759], ["O", 0.001, 0.6801, 0.8442], ["O", 0.2716, 0.3136, 0.6931], ["O", 0.1653, 0.9047, 0.6687], ["Si", 0.499, 0.5857, 0.6735], ["O", 0.392, 0.5007, 0.6812], ["Si", 0.2162, 0.984, 0.8924], ["O", 0.7146, 0.3188, 0.7188], ["O", 0.9586, 0.7041, 0.927], ["Si", 0.3538, 0.3131, 0.9198], ["O", 0.1919, 0.8649, 0.493], ["O", 0.7045, 0.2523, 0.9204], ["O", 0.5948, 0.501, 0.6539], ["Si", 0.4283, 0.8204, 0.5214], ["O", 0.9712, 0.0092, 0.6574], ["O", 0.2605, 0.0562, 0.8545], ["Si", 0.9302, 0.5646, 0.8419], ["Si", 0.2695, 0.9838, 0.6543], ["O", 0.188, 0.1849, 0.7501], ["Si", 0.0922, 0.6681, 0.9304], ["Ge", 0.7293, 0.1891, 0.8741], ["Si", 0.0455, 0.2943, 0.5912], ["O", 0.241, 0.2636, 0.8219], ["O", 0.8908, 0.7482, 0.564], ["O", 0.0957, 0.1881, 0.6777], ["O", 0.0326, 0.2128, 0.8077], ["O", 0.8847, 0.5045, 0.9633], ["O", 0.231, 0.5811, 0.5926], ["O", 0.4424, 0.7027, 0.784], ["O", 0.005, 0.3091, 0.9431], ["O", 0.119, 0.3912, 0.7695], ["Si", 0.3244, 0.1737, 0.8439], ["O", 0.3334, 0.736, 0.5412], ["O", 0.2186, 0.2989, 0.9298], ["Si", 0.1121, 0.2076, 0.9308], ["O", 0.1299, 0.2079, 0.4241], ["O", 0.6585, 0.5655, 0.5357], ["O", 0.9428, 0.3889, 0.4715], ["Si", 0.4242, 0.9308, 0.9418], ["O", 0.3872, 0.4392, 0.9027], ["Si", 0.694, 0.0633, 0.7478], ["Si", 0.6776, 0.4326, 0.5449], ["Si", 0.0329, 0.9032, 0.6814], ["O", 0.2703, 0.0892, 0.5342], ["Si", 0.6841, 0.6098, 0.8709], ["Si", 0.7634, 0.8294, 0.7751], ["Si", 0.8555, 0.8283, 0.5264], ["Ge", 0.1163, 0.7812, 0.847], ["O", 0.9822, 0.3483, 0.552], ["O", 0.613, 0.075, 0.7865], ["O", 0.5723, 0.5207, 0.7782], ["O", 0.5344, 0.9177, 0.9119], ["O", 0.8835, 0.7757, 0.761], ["O", 0.3605, 0.5942, 0.8482], ["Si", 0.9953, 0.4476, 0.759], ["O", 0.6135, 0.2303, 0.8465], ["Si", 0.9729, 0.1709, 0.8484]]}, "structure_after_r2scan": {"lattice_angstrom": [[11.782, 0.0, 0.0], [0.0, 11.782, 0.0], [0.0, 0.0, 33.435]], "sites_fractional": [["Ga", 0.0295, 0.0653, 0.428], ["In", 0.3004, 0.1967, 0.4503], ["Ga", 0.0077, 0.4684, 0.4302], ["In", 0.2587, 0.7952, 0.4439], ["Ga", 0.5021, 0.9653, 0.4502], ["In", 0.7484, 0.2613, 0.4542], ["Ga", 0.5157, 0.5399, 0.4397], ["In", 0.7673, 0.7742, 0.4356], ["As", 0.1156, 0.334, 0.3917], ["As", 0.4141, 0.1074, 0.3937], ["As", 0.1136, 0.8908, 0.3946], ["As", 0.373, 0.6392, 0.3992], ["As", 0.6163, 0.3813, 0.4042], ["As", 0.8673, 0.1471, 0.3959], ["As", 0.6074, 0.8658, 0.3943], ["As", 0.901, 0.6273, 0.3995], ["Ga", 0.9848, 0.2402, 0.3469], ["In", 0.257, 0.006, 0.3513], ["Ga", 0.0075, 0.7552, 0.3515], ["In", 0.2548, 0.4987, 0.3542], ["Ga", 0.5054, 0.2529, 0.3528], ["In", 0.7456, 0.9989, 0.354], ["Ga", 0.4938, 0.747, 0.3508], ["In", 0.7528, 0.5008, 0.3552], ["As", 0.1151, 0.125, 0.3083], ["As", 0.385, 0.375, 0.3083], ["As", 0.1151, 0.625, 0.3083], ["As", 0.385, 0.875, 0.3083], ["As", 0.6151, 0.125, 0.3083], ["As", 0.885, 0.375, 0.3083], ["As", 0.6151, 0.625, 0.3083], ["As", 0.885, 0.875, 0.3083], ["Ga", 0.0, 0.0, 0.2643], ["In", 0.25, 0.25, 0.2643], ["Ga", 0.0, 0.5, 0.2643], ["In", 0.25, 0.75, 0.2643], ["Ga", 0.5, 0.0, 0.2643], ["In", 0.75, 0.25, 0.2643], ["Ga", 0.5, 0.5, 0.2643], ["In", 0.75, 0.75, 0.2643], ["As", 0.1151, 0.375, 0.2202], ["As", 0.385, 0.125, 0.2202], ["As", 0.1151, 0.875, 0.2202], ["As", 0.385, 0.625, 0.2202], ["As", 0.6151, 0.375, 0.2202], ["As", 0.885, 0.125, 0.2202], ["As", 0.6151, 0.875, 0.2202], ["As", 0.885, 0.625, 0.2202], ["Ga", 0.0, 0.25, 0.1762], ["In", 0.25, 0.0, 0.1762], ["Ga", 0.0, 0.75, 0.1762], ["In", 0.25, 0.5, 0.1762], ["Ga", 0.5, 0.25, 0.1762], ["In", 0.75, 0.0, 0.1762], ["Ga", 0.5, 0.75, 0.1762], ["In", 0.75, 0.5, 0.1762], ["As", 0.1151, 0.125, 0.1321], ["As", 0.385, 0.375, 0.1321], ["As", 0.1151, 0.625, 0.1321], ["As", 0.385, 0.875, 0.1321], ["As", 0.6151, 0.125, 0.1321], ["As", 0.885, 0.375, 0.1321], ["As", 0.6151, 0.625, 0.1321], ["As", 0.885, 0.875, 0.1321], ["Ga", 0.0034, 0.9994, 0.0904], ["In", 0.2431, 0.2599, 0.086], ["Ga", 0.9944, 0.5057, 0.0885], ["In", 0.2492, 0.7528, 0.087], ["Ga", 0.4978, 0.0021, 0.0873], ["In", 0.7414, 0.2557, 0.0863], ["Ga", 0.5035, 0.4949, 0.0869], ["In", 0.7508, 0.749, 0.0884], ["As", 0.0921, 0.376, 0.0414], ["As", 0.3741, 0.1234, 0.0451], ["As", 0.1248, 0.8935, 0.0439], ["As", 0.3699, 0.6112, 0.0437], ["As", 0.5974, 0.366, 0.0414], ["As", 0.8836, 0.1166, 0.0508], ["As", 0.6195, 0.8775, 0.045], ["As", 0.8808, 0.6238, 0.0435], ["Ga", 0.9677, 0.2407, 0.9985], ["In", 0.2282, 0.0358, 0.9915], ["Ga", 0.0027, 0.7644, 0.009], ["In", 0.1947, 0.5332, 0.9992], ["Ga", 0.4798, 0.1647, 0.9844], ["In", 0.7805, 0.9757, 0.0017], ["Ga", 0.5006, 0.7373, 0.0103], ["In", 0.7584, 0.4643, 0.0019], ["Si", 0.2377, 0.6247, 0.5499], ["O", 0.8607, 0.8642, 0.8916], ["Si", 0.3859, 0.3598, 0.7002], ["O", 0.1104, 0.8909, 0.8779], ["O", 0.5757, 0.5026, 0.8611], ["O", 0.7167, 0.4001, 0.587], ["O", 0.2865, 0.3644, 0.4619], ["Si", 0.7397, 0.1873, 0.9598], ["Si", 0.9347, 0.4194, 0.521], ["O", 0.556, 0.7422, 0.5277], ["O", 0.7244, 0.9146, 0.7417], ["O", 0.4105, 0.042, 0.9577], ["O", 0.7021, 0.5627, 0.9187], ["Si", 0.9758, 0.1293, 0.6615], ["O", 0.9517, 0.4933, 0.7987], ["O", 0.9847, 0.5128, 0.7196], ["Si", 0.6213, 0.2305, 0.6899], ["O", 0.7914, 0.9404, 0.5332], ["O", 0.5212, 0.6892, 0.9216], ["O", 0.7211, 0.0257, 0.8706], ["O", 0.4236, 0.2842, 0.9574], ["Si", 0.8214, 0.9429, 0.8543], ["O", 0.2284, 0.023, 0.6146], ["O", 0.467, 0.6692, 0.6399], ["O", 0.1045, 0.5184, 0.9393], ["O", 0.1466, 0.5737, 0.6675], ["Si", 0.5467, 0.1669, 0.8028], ["O", 0.4354, 0.9243, 0.5446], ["O", 0.9766, 0.8473, 0.5026], ["Si", 0.6198, 0.372, 0.6209], ["O", 0.4301, 0.3862, 0.8225], ["O", 0.0127, 0.5864, 0.6056], ["O", 0.6321, 0.1429, 0.9863], ["O", 0.0519, 0.8444, 0.8052], ["O", 0.3743, 0.8822, 0.649], ["Si", 0.9906, 0.645, 0.5631], ["O", 0.5047, 0.3408, 0.5956], ["O", 0.3876, 0.4001, 0.7464], ["Si", 0.1805, 0.0701, 0.5731], ["O", 0.9618, 0.2052, 0.6207], ["O", 0.0691, 0.0469, 0.4792], ["Si", 0.5359, 0.7794, 0.884], ["O", 0.2416, 0.7431, 0.8188], ["Si", 0.2154, 0.1687, 0.7035], ["O", 0.8799, 0.1756, 0.6906], ["O", 0.1386, 0.1996, 0.5774], ["O", 0.7938, 0.1302, 0.7582], ["Ge", 0.0486, 0.6367, 0.7005], ["O", 0.3805, 0.2032, 0.8829], ["O", 0.4054, 0.0688, 0.4816], ["O", 0.772, 0.869, 0.8174], ["O", 0.418, 0.1301, 0.8104], ["O", 0.0132, 0.91, 0.7296], ["Si", 0.7469, 0.0025, 0.491], ["O", 0.2467, 0.522, 0.5174], ["O", 0.631, 0.6369, 0.46], ["Si", 0.6513, 0.6642, 0.5072], ["Si", 0.4877, 0.2872, 0.5517], ["O", 0.9332, 0.5519, 0.5331], ["O", 0.3727, 0.3368, 0.5325], ["O", 0.5387, 0.6206, 0.7107], ["O", 0.9093, 0.8561, 0.9746], ["Si", 0.641, 0.6614, 0.9446], ["O", 0.4932, 0.2767, 0.6923], ["O", 0.6489, 0.7202, 0.8642], ["O", 0.1222, 0.6981, 0.9769], ["O", 0.1127, 0.6823, 0.5444], ["Si", 0.8645, 0.7954, 0.9326], ["O", 0.1839, 0.0588, 0.9276], ["O", 0.8116, 0.2827, 0.9856], ["O", 0.1063, 0.3899, 0.6192], ["O", 0.8116, 0.938, 0.4542], ["O", 0.6574, 0.2572, 0.6436], ["O", 0.4503, 0.5057, 0.4871], ["O", 0.3124, 0.8929, 0.9126], ["Si", 0.0106, 0.8058, 0.7624], ["O", 0.9676, 0.4567, 0.8767], ["Si", 0.5513, 0.634, 0.7591], ["O", 0.7341, 0.7646, 0.9449], ["O", 0.6333, 0.0978, 0.7039], ["O", 0.7732, 0.7364, 0.5029], ["Si", 0.4087, 0.0537, 0.5305], ["Si", 0.3697, 0.7015, 0.8228], ["O", 0.9082, 0.3261, 0.75], ["O", 0.8196, 0.0775, 0.9536], ["Si", 0.8277, 0.2366, 0.7296], ["O", 0.61, 0.6308, 0.99], ["O", 0.8523, 0.2273, 0.854], ["O", 0.6586, 0.7156, 0.7699], ["O", 0.9261, 0.0221, 0.841], ["O", 0.4217, 0.8293, 0.9769], ["O", 0.0909, 0.9816, 0.5531], ["O", 0.8005, 0.3836, 0.5114], ["Si", 0.0854, 0.9342, 0.507], ["O", 0.9834, 0.7528, 0.674], ["O", 0.7939, 0.5628, 0.8457], ["O", 0.0498, 0.1648, 0.8856], ["O", 0.0897, 0.1526, 0.9784], ["Si", 0.3396, 0.4331, 0.4991], ["O", 0.2912, 0.0605, 0.6894], ["Si", 0.1287, 0.5265, 0.6227], ["Si", 0.1429, 0.2465, 0.7872], ["Ge", 0.5102, 0.8175, 0.643], ["O", 0.1645, 0.6893, 0.8934], ["O", 0.4204, 0.8301, 0.473], ["Ge", 0.9768, 0.4368, 0.928], ["O", 0.7741, 0.1366, 0.4932], ["O", 0.612, 0.981, 0.4874], ["O", 0.4894, 0.1496, 0.551], ["O", 0.0929, 0.7046, 0.744], ["O", 0.5949, 0.3334, 0.5244], ["O", 0.4439, 0.7913, 0.8491], ["Si", 0.4884, 0.3939, 0.7791], ["Si", 0.4409, 0.4738, 0.8595], ["O", 0.554, 0.2747, 0.7725], ["O", 0.9975, 0.6658, 0.8443], ["O", 0.2739, 0.2876, 0.6903], ["O", 0.1609, 0.8838, 0.6704], ["Si", 0.4997, 0.5635, 0.6683], ["O", 0.3946, 0.4745, 0.6736], ["Si", 0.2147, 0.9686, 0.8912], ["O", 0.7132, 0.3021, 0.7157], ["O", 0.9539, 0.6917, 0.9267], ["Si", 0.3515, 0.296, 0.9171], ["O", 0.1976, 0.865, 0.4949], ["O", 0.6976, 0.2391, 0.9173], ["O", 0.6002, 0.4831, 0.6486], ["Si", 0.4328, 0.8025, 0.5216], ["O", 0.9678, 0.9903, 0.6571], ["O", 0.2578, 0.0395, 0.8528], ["Si", 0.9311, 0.5482, 0.8419], ["Si", 0.266, 0.9619, 0.6562], ["O", 0.1919, 0.1678, 0.751], ["Si", 0.0883, 0.6581, 0.9304], ["Ge", 0.7234, 0.1736, 0.8714], ["Si", 0.046, 0.286, 0.5949], ["O", 0.235, 0.2493, 0.823], ["O", 0.9019, 0.7505, 0.5663], ["O", 0.0982, 0.1613, 0.6791], ["O", 0.0297, 0.1925, 0.8069], ["O", 0.8871, 0.4938, 0.9626], ["O", 0.2349, 0.5677, 0.5943], ["O", 0.4362, 0.6836, 0.78], ["O", 0.0049, 0.2964, 0.9419], ["O", 0.1148, 0.3712, 0.7683], ["Si", 0.3211, 0.1572, 0.8425], ["O", 0.3382, 0.7163, 0.5404], ["O", 0.2161, 0.2822, 0.9263], ["Si", 0.1096, 0.1915, 0.9292], ["O", 0.1363, 0.2055, 0.422], ["O", 0.6685, 0.5519, 0.5335], ["O", 0.9927, 0.4017, 0.478], ["Si", 0.4252, 0.9153, 0.9395], ["O", 0.3839, 0.4204, 0.899], ["Si", 0.6894, 0.0464, 0.7455], ["Si", 0.6928, 0.419, 0.5402], ["Si", 0.0276, 0.8848, 0.6821], ["O", 0.281, 0.0861, 0.5412], ["Si", 0.681, 0.5848, 0.8706], ["Si", 0.7572, 0.8128, 0.7733], ["Si", 0.8619, 0.8247, 0.5279], ["Ge", 0.1141, 0.7655, 0.8467], ["O", 0.9804, 0.3416, 0.5565], ["O", 0.6007, 0.0562, 0.7819], ["O", 0.5703, 0.5044, 0.7752], ["O", 0.534, 0.8989, 0.9091], ["O", 0.8787, 0.7586, 0.7613], ["O", 0.3715, 0.5857, 0.8484], ["Si", 0.9923, 0.4308, 0.7589], ["O", 0.6092, 0.2122, 0.8425], ["Si", 0.9672, 0.1517, 0.8473]]}, "definitions": "The barrier for holes is the channel's valence edge less the insulator's, and that for electrons is the insulator's conduction edge less the channel's. By our own rule, the glass's valence edge passes over one filled level for every 20 anions, which in oxides usually puts it 0.2 to 0.7 eV under the highest, and with nitrogen can put it further. Its conduction edge passes over up to as many empty levels that are spread over fewer than ten atoms.", "run_times": ["r²SCAN and HSE06 on the channel's crystal in our DFT code (8 atoms): 279 s on 16 vCPUs (AMD EPYC).", "melt, quench and vibrations of the glass with PET-MAD, 6 runs (117 atoms): 914 to 1,904 s each on 4 vCPUs (AMD EPYC, Intel Xeon).", "r²SCAN relaxation of the glass in our DFT code, 6 runs (117 atoms): 102 to 720 s each on 16 vCPUs (AMD EPYC, Intel Xeon).", "levels of the glass in our DFT code, once with HSE06 and twice with dielectric-dependent PBE0, 6 runs (117 atoms): 226 to 558 s each on 16 vCPUs (AMD EPYC, Intel Xeon).", "melt and quench of the insulator on the channel with PET-MAD, 10 runs (259 atoms): 670 to 1,836 s each on 16 vCPUs (AMD EPYC, Intel Xeon).", "r²SCAN relaxation of the stack in our DFT code, 10 runs (259 atoms): 249 to 526 s each on 16 vCPUs (AMD EPYC, Intel Xeon)."]}